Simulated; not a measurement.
{"formula": "Nb2Ru5SiB2", "space_group": "P4/mbm", "property": "plasma frequency and Fermi velocity", "method": {"name": "r²SCAN", "program": "The DFT code and BoltzTraP2 26.3.1", "known_error": "In our tests on 28 metals, its plasma frequencies missed the measured ones by 13% in the median and were mostly too high, most of all in the magnets Fe and FeSn, at 1.7 and 2.6 times the measured."}, "notes": ["BoltzTraP2 interpolated the bands from 567 irreducible k-points. The sums over the Fermi surface are at 300 K, without spin–orbit coupling. The plasma frequency is Drude's, unscreened. All electrons are taken to have one mean free path λ, which isn't calculated. Correlations that make electrons heavier are left out."], "structure": {"cell": {"a": 9.218, "c": 2.941}, "sites": [["Nb", "4g", 0.1768, 0.6768, 0], ["Ru", "2c", 0, 0.5, 0.5], ["Ru", "8j", 0.0671, 0.2113, 0.5], ["Si", "2a", 0, 0, 0], ["B", "4g", 0.3754, 0.8754, 0]], "relaxed_in": "r²SCAN", "starting_structure": "a calculated one from the Alexandria database"}, "values": {"plasma_frequency_eV": 3.44, "rms_fermi_velocity_1e5_m_per_s": 4.28, "resistivity_times_mean_free_path_1e-16_ohm_m2": 18.8, "lowest_plasma_frequency_eV": 1.76, "highest_plasma_frequency_eV": 5.41, "resistivity_times_mean_free_path_along_best_axis_1e-16_ohm_m2": 8.07, "resistivity_times_mean_free_path_along_worst_axis_1e-16_ohm_m2": 56.7}, "ground_state": {"method": "r²SCAN", "program": "dft", "energy_above_hull_meV_per_atom": 0, "magnetic_order": "none"}, "notes_on_the_results": {"notes": ["The plasma frequency is 1.76 eV in the ab plane and 5.41 along c, with a root mean square of 3.44. On their own k-mesh, these sums have 0.31 states per eV and atom at the Fermi level.", "The resistivity times λ is 56.7 × 10⁻¹⁶ Ω m² in the ab plane and 8.07 along c, with a harmonic mean of 18.8."]}, "run_times": {"this_property": ["r²SCAN single point with band energies, 7 runs (20 atoms, 162 k-points): from 10 s (bands at 45 k-points) to 40 s (bands at 567 k-points) on 16 vCPUs (AMD EPYC), summing to 3.2 min.", "BoltzTraP2, band interpolation and Boltzmann transport, 4 runs (20 atoms, 10 bands): from 3 s (45 irreducible k-points) to 6 s (567 irreducible k-points) on 4 vCPUs (AMD EPYC), summing to 17 s.", "Together these used 52 vCPU-minutes."]}}